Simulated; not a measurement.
{"formula": "La4SnTe2Se", "space_group": "P2/m", "property": "Bader charges", "method": {"name": "r²SCAN+rVV10, with Bader's analysis of the density", "program": "our DFT code", "known_error": "In our tests on over 100 crystals, our DFT code's and VASP's mean charges of an element differed by 0.01 e in the median, and by about 0.3 e at most, in perchlorates, where our DFT code's match a calculation with all the electrons."}, "notes": ["A Bader charge is not an oxidation state: in a salt it's usually smaller, and in an alloy it also counts how the atoms share the space.", "Our own script averages the atoms' charges, and gives any maximum of the density on a bond between two like atoms of a non-metal or metalloid to those atoms.", "Electrons between the atoms, as in an electride, count as an atom's unless the density has a maximum there.", "The values leave out spin–orbit coupling."], "values": {"mean_charges_e": {"La": 1.53, "Sn": -1.83, "Te": -1.39, "Se": -1.5}, "mean_basin_volumes_Å3": {"La": 24.7, "Sn": 43.2, "Te": 43.1, "Se": 35.2}}, "structure": {"cell": {"a": 7.784, "b": 4.53, "c": 7.92, "beta": 109.4}, "sites": [["La", "2m", 0.2592, 0, 0.7679], ["La", "2n", 0.2494, 0.5, 0.2369], ["Sn", "1a", 0, 0, 0], ["Te", "1f", 0, 0.5, 0.5], ["Te", "1g", 0.5, 0, 0.5], ["Se", "1e", 0.5, 0.5, 0]], "relaxed_in": "r²SCAN+rVV10", "starting_structure": "a calculated one from the Alexandria database"}, "ground_state": {"method": "r²SCAN+rVV10", "program": "our DFT code", "energy_above_hull_meV_per_atom": 18, "magnetic_order": "none"}, "run_times": {"this_property": ["Our DFT code, r²SCAN+rVV10 single point with Bader charges (8 atoms, 336 k-points): 19 s on 16 vCPUs (AMD EPYC)."]}}